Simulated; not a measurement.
{"formula": "LaAgIn6", "space_group": "Cmmm", "property": "relaxed structure and formation energy", "method": {"name": "r²SCAN", "program": "dft", "known_error": "On alloys and other crystals with few anions or none in our tests, it missed measured formation enthalpies by 0.05 eV per atom and volumes by 1.5% on average. Its competing phases and elements may have used any of our builds. Put on one zero, their energies agreed within 0.13 meV per atom in nine of ten, but about one magnetic run in fifty ended in another state."}, "notes": ["A learned potential took the relaxation's first steps, and DFT finished it. No distortion of lower symmetry was looked for, except any that an order of spins or orbitals brings, so the crystal may be unstable against one.", "The hull is built from a list of measured and predicted phases of these elements, in the same method. Most of those were relaxed by a learned potential and then loosely by DFT, which in a few left the potential's cell as it was.", "In our tests the cohesive energies of 22 transition metals missed by 0.4 eV per atom on average, and a compound carries its elements' errors in proportion.", "The states at the Fermi level are averaged over about 0.1 eV.", "A label such as In1 counts that element's sites, in the structure's order.", "The formation energy is relative to double hcp La, fcc Ag and tetragonal In.", "Our list of phases has no other structure of this formula, so none was compared."], "values": {"formation_energy_eV_per_atom": -0.242, "energy_above_hull_meV_per_atom": 85, "cohesive_energy_eV_per_atom": 2.89, "band_gap_eV": 0.0, "states_at_fermi_level_per_eV_per_atom": 0.46, "unenhanced_sommerfeld_coefficient_mJ_per_K2_per_mol_of_atoms": 1.08, "density_g_per_cm3": 7.51, "volume_Å3_per_atom": 25.86, "magnetic_order": "none", "dimensions_of_bonding": 3, "is_polar": false, "nearest_neighbours_Å": {"Ag–In": 2.86, "In–In": 3.03, "La–In": 3.37}, "neighbours": {"La": "12 In (8 at 3.37 and 4 at 3.40 Å) and 2 Ag at 3.86 Å", "Ag": "8 In (4 at 2.86 and 4 at 3.37 Å) and 2 La at 3.86 Å", "In1": "8 In (4 at 3.12 and 4 at 3.70 Å), 2 Ag at 3.37 Å and 2 La at 3.37 Å", "In2": "2 Ag at 2.86 Å, 9 In at 3.03 to 3.70 Å and 2 La at 3.37 Å", "In3": "8 In (4 at 3.12, 2 at 3.35 and 2 at 3.49 Å) and 2 La at 3.40 Å"}, "lowest_mixture_of_other_formulas": [{"formula": "AgIn2", "space_group": "Fm-3m", "share_of_atoms": 0.375, "formation_energy_eV_per_atom": -0.066, "structure_is_by_analogy": true}, {"formula": "LaIn3", "space_group": "P6_3/mmc", "share_of_atoms": 0.333, "formation_energy_eV_per_atom": -0.598, "structure_is_by_analogy": true}, {"formula": "LaIn6", "space_group": "P4/nbm", "share_of_atoms": 0.292, "formation_energy_eV_per_atom": -0.353, "structure_is_by_analogy": true}], "energy_above_that_mixture_meV_per_atom": 85}, "structure": {"cell": {"a": 7.716, "b": 11.065, "c": 4.846}, "sites": [["La", "2a", 0, 0, 0], ["Ag", "2b", 0.5, 0, 0], ["In", "4e", 0.25, 0.25, 0], ["In", "4h", 0.3038, 0, 0.5], ["In", "4j", 0, 0.2158, 0.5]], "relaxed_in": "r²SCAN", "before_relaxation": {"source": "a calculated one from the Alexandria database", "space_group": "Cmmm", "cell": {"a": 7.842, "b": 11.02, "c": 4.854}, "sites": [["La", "2a", 0, 0, 0], ["Ag", "2b", 0.5, 0, 0], ["In", "4e", 0.25, 0.25, 0], ["In", "4h", 0.2996, 0, 0.5], ["In", "4j", 0, 0.2207, 0.5]]}}, "notes_on_the_results": {"notes": ["The AgIn₂ in the mixture lies 19 meV per atom below a measured form, which is in space group I4/mcm (COD 1509415).", "No moments survive from a start with parallel spins."]}, "run_times": {"relaxation_and_ground_state": ["The learned potential PET-MAD, first guess at the structure, which DFT may not use (8 atoms): 13 s on 4 vCPUs (AMD EPYC).", "r²SCAN single point, 4 runs (8 atoms): from 5 s (192 k-points, light settings) to 19 s (54 k-points, spin-polarised) on 4 vCPUs, summing to 46 s.", "r²SCAN relaxation, 2 runs (8 atoms): 21 s (480 k-points, 5 steps) and 22 s (192 k-points, 6 steps) on 16 vCPUs (Intel Xeon).", "r²SCAN single point with band energies (8 atoms, 200 k-points, bands at 168 k-points): 13 s on 16 vCPUs (Intel Xeon).", "Together these used 19 vCPU-minutes."]}}